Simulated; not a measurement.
{"formula": "MgMnTe2", "space_group": "P-4m2", "property": "altermagnetism and spin splitting", "method": {"name": "r²SCAN+rVV10", "program": "dft", "known_error": "Its classing of a given order agreed with a second analysis for all 137 antiferromagnets in our tests, so it is as sure as the calculated order and structure."}, "notes": ["The values leave out spin–orbit coupling.", "The remaining notes are on the crystal's structure and ground state.", "Without a U, the gap in r²SCAN+rVV10 of a compound with moments on an open d shell can be several times too narrow.", "With spin–orbit coupling a gap in r²SCAN+rVV10 is usually too narrow, so it needn't be nearer the real one than the gap without.", "r²SCAN+rVV10 can choose the wrong magnetic order, or give one to a crystal that really has none."], "structure": {"cell": {"a": 4.495, "c": 6.363}, "sites": [["Mg", "1a", 0, 0, 0], ["Mn", "1c", 0.5, 0.5, 0.5], ["Te", "2g", 0, 0.5, 0.2576]], "relaxed_in": "r²SCAN+rVV10", "starting_structure": "a calculated one from the Materials Project"}, "values": {"is_altermagnet": false, "largest_spin_moment_within_a_sphere_μB": 4.36}, "ground_state": {"method": "r²SCAN+rVV10", "program": "dft", "energy_above_hull_meV_per_atom": 19, "magnetic_order": "antiferromagnetic"}, "notes_on_the_results": {"notes": ["In the calculated order, spins are opposed in all of the Mn–Mn pairs at 4.49 Å and in 1/3 at 6.36 Å. The real crystal's pattern can be another.", "It isn't an altermagnet, since a translation takes one spin's atoms to the other's, which makes the two spins' bands the same at every k-point. None of the orders that were searched is one."]}}